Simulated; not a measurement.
{"formula": "K4La3US8", "space_group": "R-3m", "property": "effective masses", "method": {"name": "r²SCAN+rVV10 without spin–orbit coupling or phonons, as the bare bands' conductivity masses, averaged over each edge's carriers at 300 K", "program": "The DFT code and BoltzTraP2 26.3.1", "known_error": "We have no test on magnets or on bands as narrow as its holes', whose masses depend strongly on the functional, and whose real carriers often hop as small polarons."}, "notes": ["A carrier's mass is the harmonic mean over directions.", "The distance to the next band is the least at one k-point, among the states within 0.1 eV of the edge.", "The masses are averaged over magnetic domains.", "The moments are held in their order, which a real crystal may have lost at 300 K. Another order, even of nearly the same energy, can halve or double a heavy mass.", "Values are capped at 50 mₑ. A heavier mass is only rough, and the interpolation's noise can make it far too light.", "The calculated cell is nearly 8 copies of a smaller one. That folds the bands, so the next band can be the same one, brought from another wavevector.", "In reality an actinide's 5f bands are much changed by spin–orbit coupling and by correlation, which are left out, so the figures for any edge that is made of them are only a rough guide.", "The remaining notes are on the crystal's structure and ground state.", "A partly filled 5f shell has several states in r²SCAN, and a calculation can end in one that is up to 0.1 eV per atom above the lowest, with another gap and another ranking of the magnetic orders.", "The ground state's moments on uranium are the spins alone, without the orbital moments that spin–orbit coupling brings. The real moments on uranium, and their order, may be quite different, or they may vanish.", "r²SCAN puts the filled 5f levels of uranium too high and the empty ones too low, so the real gap may be much wider than r²SCAN's.", "With spin–orbit coupling a gap in r²SCAN+rVV10 is usually too narrow, so it needn't be nearer the real one than the gap without.", "r²SCAN+rVV10 can choose the wrong magnetic order, or give one to a crystal that really has none."], "caution": "Some of these results are doubtful; see the notes after them.", "structure": {"cell": {"a": 8.475, "c": 21.807}, "sites": [["K", "3a", 0, 0, 0], ["K", "9e", 0.5, 0, 0], ["La", "9d", 0.5, 0, 0.5], ["U", "3b", 0, 0, 0.5], ["S", "6c", 0, 0, 0.2378], ["S", "18h", 0.1634, 0.8366, 0.5702]], "relaxed_in": "r²SCAN+rVV10", "starting_structure": "a calculated one from the Alexandria database"}, "values": {"electron_mass_mₑ": 0.71, "electron_masses_by_direction_mₑ": {"in the ab plane": 0.67, "along c": 0.83}, "electron_density_of_states_mass_mₑ": 0.82, "effective_density_of_conduction_states_at_300_K_per_cm3": 1.9e+19, "distance_to_the_next_conduction_band_of_its_spin_eV": 0.03, "hole_mass_mₑ": 3.3, "hole_masses_by_direction_mₑ": {"in the ab plane": 2.2, "along c": "over 50"}, "hole_density_of_states_mass_mₑ": 5.2, "effective_density_of_valence_states_at_300_K_per_cm3": 3e+20, "distance_to_the_next_valence_band_of_its_spin_eV": 0.0}, "ground_state": {"method": "r²SCAN+rVV10", "program": "dft", "energy_above_hull_meV_per_atom": 4, "magnetic_order": "antiferromagnetic", "kind_of_order_is_decided_in_this_method": false}, "notes_on_the_results": {"notes": ["Holes: 2.20 mₑ in the ab plane and 160 along c, with a harmonic mean of 3.28. Their density-of-states mass, with all bands and valleys, is 5.19 mₑ. At the edge's own wavevector, the next band of its spin lies 0.10 eV lower. Among the states within 0.1 eV of the edge, that vertical distance falls to zero.", "The gap of these bands, 0.39 eV, is well under HSE06's, 1.13, so their edges may be other states than the real ones, or have other shapes.", "The remaining notes are on the crystal's structure and ground state.", "The magnetic order is undecided, since the lowest states are too close to rank with confidence. The spins lie 8.5 Å or more apart and hardly couple, so they would be paramagnetic at all but the lowest temperatures.", "The gap depends on the order: in r²SCAN+rVV10 and on the same k-points, another state, with a net moment of 3.0 μB per formula unit, has a gap that is 0.10 eV narrower.", "The ground state's band edges weren't searched for again with spin–orbit coupling, so its gap with that may be too wide."]}, "run_times": {"this_property": ["r²SCAN+rVV10 single point with band energies, 5 runs (32 atoms, 64 k-points, spin-polarised): from 3.4 min (bands at 24 k-points) to 10 min (bands at 320 k-points) on 16 vCPUs, summing to 33 min.", "BoltzTraP2, band interpolation and Boltzmann transport (32 atoms, 16 bands, 422 irreducible k-points): 3 s on 4 vCPUs (AMD EPYC).", "Together these used 8.9 vCPU-hours."]}}